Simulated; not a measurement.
{"what": "Modifying a surface, as before an etch: added O, on a rearranged form of bare C54-TiSi₂(001)", "coverage": "18 O atoms in the cell, which is 11.5 per nm², or 9/4 for each (1×1) cell of the unreconstructed face", "series": "The coverage changes, through 1, 6, 8, 12, 18, 24 and 36 in the cell.", "method": "Plane-wave PAW DFT in our DFT code, with a smooth cutoff centred on 570 eV, a Γ-centred 3×3 mesh, a dipole correction, and Gaussian smearing of 0.2 eV, extrapolated to zero. Slabs and gases were relaxed in r²SCAN+rVV10. RPBE and rev-vdW-DF2 are single points on the r²SCAN+rVV10 structures and lattice, and of those only rev-vdW-DF2 has dispersion. The cell keeps the untreated lattice, so a modified layer can be strained. Energies have no zero-point, thermal or spin–orbit terms, and none is a barrier. Each slab's energy had a search for lower electronic states, spin-polarised ones included. Each gas is the lowest of a few shapes, in each functional's own lowest spin, which needn't be the measured ground state.", "starting_surface": "Ti₃₂Si₆₄, over 156.7 Å². The slab was cut from the bulk crystal, with 4 atomic layers. The lowest 2 are held at the bulk's places. This four-layer slab takes a slight (2×1) distortion, which is calculated and not a measured one. All that, and any count in its name, describes the surface as it was first made. A further search with nothing added, on learned potentials and then in DFT, found a rearranged form, which is the start here. Its energy against the first, in eV a cell, is -1.05 in r²SCAN+rVV10, -0.67 in RPBE and -0.69 in rev-vdW-DF2. Back bonds broken: 12 Si–Ti and 5 Si–Si. New ones: 1 Ti–Ti, 6 Si–Si and 7 Si–Ti. Atoms other than H, N, O, S and halogens that lie over 1.2 Å from the first places that they best match: 5 Si (up to 3.8 Å; 1 lifted, by up to 1.5) and 2 Ti (up to 3.9 Å). Its top, from which heights count, lies 1.5 Å above the first form's. A real surface needn't have this form.", "search": "Basin hopping with short anneals, on the learned potentials PET-MAD-XS and PET-MAD-S (1.6), which have no spin, tried 11,745 structures, with the added atoms on the surface, in its bonds and beneath it. From the lowest, 200 more were tried on another learned potential. The lowest from a search that began on the surface as it was first made was a start and a candidate too. The lowest structures at a neighbouring coverage (after a further search) and with other added elements were also tried here, first on a learned potential. The surface's own atoms could move, but none was added or lost. A structure didn't count if a molecule had come off, if two like added atoms had bonded, if one lay among the held atoms, or if it stood over 6 Å above the starting top. DFT calculated 23 of them and relaxed 5, with PET-MAD-S choosing the optimiser's steps. DFT ranked them without spin, apart from the few that had a search for lower states, and then tried 20 of the others again with spin. The lowest in this cell needn't be the real surface's form, nor one that it can reach.", "known_errors": "This surface's values haven't been checked against measurements. On elemental metals, r²SCAN+rVV10 overbound 14 measured adatoms by a mean 12% of their bonds (0.41 eV), and RPBE erred by 5%. Against nine measured enthalpies of reactions among main-group gases, the bare electronic energies were off by a mean 2% (0.16 eV) in r²SCAN+rVV10, 8% in RPBE, 5% in rev-vdW-DF2 and 2% in HSE06. Against four of tungsten's fluorides, which also lack spin–orbit coupling, r²SCAN+rVV10 overbound by a mean 7% (0.9 eV). Removal energies haven't been checked against measurements, and aren't etch rates. They can jump by several eV between coverages, with how well the hole heals. Of about 1,600 whose remaining atoms another calculation also reached, a fifth were over 10% lower with the rest in its lowest known form. RPBE's removal energies can be far below the others'. In one test each on Si, TiN and HfO₂, relaxing the slabs in RPBE at its own volume raised them by 1, 5 and 19% (up to 0.65 eV), which closed under a fifth of that difference. A second search, twice as hard and from another seed, ended over 0.05 eV a cell above or below the first in 3 of 78 plain overlayers, and in 33 of 76 rebuilt layers. Those 33 differed by a median 3% of the mean reaction energy (0.04 eV), and four by over 10%. On the same structures and one k-point, VASP differed from our DFT code by a mean 0.7% in both 173 reaction energies (0.01 eV) and 100 removal energies (0.03 eV). Lower structures can still have been missed. A rebuilt layer's shift of levels depends on the structure that its search ended in, which all the methods share. In 76 such layers a second search moved it by a mean 22% (0.24 eV) in r²SCAN+rVV10, and by up to 2 eV, with a change of sign. It moved 78 plain overlayers' shifts by a mean 4%, and seven of those by 0.05 to 0.5 eV.", "doubts": ["Some of these results are doubtful; see the notes after them."], "lowest_structure_in_r²SCAN+rVV10": "Back bonds broken in the cell: 47. Added atoms that lie beneath a neighbour: 6. Atoms other than H, N, O, S and halogens that lie over 1.2 Å from the starting places that they best match: 9 Si (up to 4.0 Å; 2 lifted by over 1.5 Å, and at most 1.8) and 5 Ti (up to 5.8 Å; 3 lifted by over 1.5 Å, and at most 2.0). With so many moved, another matching of the atoms could give far fewer broken and new bonds. New bonds among the surface's own atoms: 3 Ti–Ti, 7 Si–Ti and 12 Si–Si. These changes count from the rearranged start. Of the back bonds of the surface as it was first made it breaks fewer (44), so some may only undo that rearrangement.", "reaction_energies_eV (negative is downhill)": [{"reaction": "1/2 O₂(g) → O(surface)", "mean_from_the_starting_surface": {"r²SCAN+rVV10": -4.21, "RPBE": -3.53, "rev-vdW-DF2": -4.04}, "methods_on_its_sign": "they agree", "mean_from_12_to_18_in_the_cell": {"r²SCAN+rVV10": -4.18, "RPBE": -3.52, "rev-vdW-DF2": -4.01}}, {"reaction": "O(g) → O(surface)", "mean_from_the_starting_surface": {"r²SCAN+rVV10": -7.04, "RPBE": -6.42, "rev-vdW-DF2": -7.12}, "methods_on_its_sign": "they agree"}, {"reaction": "H₂O(g) → O(surface) + H₂(g)", "mean_from_the_starting_surface": {"r²SCAN+rVV10": -1.73, "RPBE": -1.17, "rev-vdW-DF2": -1.62}, "methods_on_its_sign": "they agree"}], "taking_off_an_atom": {"about": "The energy to take one atom of the surface into the gas, alone or with ligands from within 5 Å. PET-MAD-S ranked up to 12 unlike atoms that have enough within that reach, mostly with only their own and the nearest others, and DFT relaxed what the easiest of those left behind. That had no further search, so each value is an upper bound on its reaction's energy in this cell. A lone atom was taken from a modified site. Bonds and moves are net changes, since a like atom can drop into the hole. Only these products were tried.", "from_this_surface": [{"leaves_as": "Ti(g)", "its_unpaired_electrons_in_r²SCAN+rVV10": 4, "energy_eV": {"r²SCAN+rVV10": 6.4, "RPBE": 6.19, "rev-vdW-DF2": 6.85}, "methods_on_the_sign": "they agree", "bonds_cut": {"Ti–Ti": 2, "Si–Ti": 5, "Ti–O": 1}, "atoms_tried": 8, "largest_move_of_the_rest_Å": 0.28}, {"leaves_as": "TiO₂(g)", "its_unpaired_electrons_in_r²SCAN+rVV10": 0, "energy_eV": {"r²SCAN+rVV10": 7.95, "RPBE": 5.61, "rev-vdW-DF2": 7.03}, "methods_on_the_sign": "they agree", "bonds_cut": {"Si–Ti": 4, "Ti–O": 2, "Si–O": 3}, "net_bonds_gained_by_the_rest": {"Si–Si": 1, "Si–Ti": 1}, "its_ligands": "It had 2 of its 2 ligands already.", "atoms_tried": 8, "largest_move_of_the_rest_Å": 0.43}, {"leaves_as": "SiO(g)", "its_unpaired_electrons_in_r²SCAN+rVV10": 0, "energy_eV": {"r²SCAN+rVV10": 4.55, "RPBE": 3.33, "rev-vdW-DF2": 4.15}, "methods_on_the_sign": "they agree", "bonds_cut": {"Si–Ti": 1, "Si–Si": 2, "Ti–O": 2}, "its_ligands": "It had 1 of its 1 ligand already.", "atoms_tried": 12, "largest_move_of_the_rest_Å": 0.92, "doubts": ["Some of these results are doubtful; see the notes after them."], "notes_on_the_results": {"doubts": ["It's magnetic in r²SCAN+rVV10 (3.1 μB over all atoms) but hardly or not at all in rev-vdW-DF2, so that may be r²SCAN's known excess of magnetism."]}}], "from_the_starting_surface": [{"leaves_as": "Ti(g)", "its_unpaired_electrons_in_r²SCAN+rVV10": 4, "energy_eV": {"r²SCAN+rVV10": 6.74, "RPBE": 6.46, "rev-vdW-DF2": 7.1}, "methods_on_the_sign": "they agree", "bonds_cut": {"Ti–Ti": 1, "Si–Ti": 6}, "atoms_tried": 8, "largest_move_of_the_rest_Å": 0.59}]}, "the_modified_layer": {"about": "All in r²SCAN+rVV10, as means over each group. For the surface's own atoms, two numbers are the values before and after the modification. Bonds are judged by distance. A back bond joins two of the starting surface's atoms, other than H and terminal groups, and counts as broken once it's 25% longer or another atom has gone into it. ICOHP (more negative for a stronger covalent bond, and not a bond energy) and the bond order ICOBI come from our DFT code's own, still provisional projection, and compare only between bonds of the same elements. Bader's charges are left out where their basins are in doubt. Löwdin's depend on the projection, and show only trends.", "added_atoms": [{"atoms": "4 O, bonded to 1 Si and 2 Ti, with at least one of those over 0.6 Å above it", "height_over_those_Å": 0.36, "Bader_charge_e": -1.52, "Löwdin_charge_e": -0.78, "O–Ti": {"length_Å": 2.052, "range_Å": [1.9, 2.16], "ICOHP_eV": -3.18, "ICOBI": 0.44}, "O–Si": {"length_Å": 1.654, "range_Å": [1.62, 1.69], "ICOHP_eV": -8.66, "ICOBI": 0.74}}, {"atoms": "4 O, bonded to 2 Si and 1 Ti", "height_over_those_Å": 0.54, "Bader_charge_e": -1.67, "Löwdin_charge_e": -0.77, "O–Ti": {"length_Å": 2.173, "range_Å": [2.13, 2.21], "ICOHP_eV": -2.06, "ICOBI": 0.28}, "O–Si": {"length_Å": 1.701, "range_Å": [1.63, 1.79], "ICOHP_eV": -7.49, "ICOBI": 0.64}}, {"atoms": "4 O, bonded to 1 Si and 1 Ti", "height_over_those_Å": 0.91, "Bader_charge_e": -1.44, "Löwdin_charge_e": -0.74, "O–Ti": {"length_Å": 1.865, "range_Å": [1.83, 1.89], "ICOHP_eV": -5.25, "ICOBI": 0.84}, "O–Si": {"length_Å": 1.608, "ICOHP_eV": -9.81, "ICOBI": 0.85}}, {"atoms": "2 O, bonded to 2 Si", "height_over_those_Å": 0.64, "Bader_charge_e": -1.67, "Löwdin_charge_e": -0.81, "O–Si": {"length_Å": 1.623, "ICOHP_eV": -8.96, "ICOBI": 0.75}}, {"atoms": "1 O, bonded to 2 Si and 1 Ti, with at least one of those over 0.6 Å above it", "height_over_those_Å": -0.46, "Bader_charge_e": -1.7, "Löwdin_charge_e": -0.83, "O–Ti": {"length_Å": 2.328, "ICOHP_eV": -1.21, "ICOBI": 0.18}, "O–Si": {"length_Å": 1.687, "ICOHP_eV": -7.53, "ICOBI": 0.62}}, {"atoms": "1 O, bonded to 1 Si and 3 Ti, with at least one of those over 0.6 Å above it", "height_over_those_Å": -0.11, "Bader_charge_e": -1.57, "Löwdin_charge_e": -0.81, "O–Ti": {"length_Å": 2.188, "range_Å": [2.14, 2.23], "ICOHP_eV": -2.11, "ICOBI": 0.28}, "O–Si": {"length_Å": 1.644, "ICOHP_eV": -8.76, "ICOBI": 0.73}}, {"atoms": "1 O, bonded to 2 Ti", "height_over_those_Å": 0.94, "Bader_charge_e": -1.11, "Löwdin_charge_e": -0.6, "O–Ti": {"length_Å": 1.811, "ICOHP_eV": -6.22, "ICOBI": 1.02}}, {"atoms": "1 O, bonded to 1 Si and 2 Ti", "height_over_those_Å": 0.64, "Bader_charge_e": -1.47, "Löwdin_charge_e": -0.72, "O–Ti": {"length_Å": 2.013, "ICOHP_eV": -3.47, "ICOBI": 0.51}, "O–Si": {"length_Å": 1.717, "ICOHP_eV": -7.4, "ICOBI": 0.72}}], "lowest_and_highest_added_atom_over_the_starting_top_Å": [-1.58, 1.75], "mean_distance_to_the_nearest_like_added_atom_Å": {"O": 2.57}, "the_surface's_atoms": [{"atoms": "4 Si, bonded to 1 O of the added atoms", "rise_Å": -0.25, "Bader_charge_e": [-0.56, 0.41], "change_of_Löwdin_charge_e": 0.51, "back_bonds_an_atom": {"before": 6.0, "kept": 3.0, "broken": 3.0, "new": {"Si": 1.5, "Ti": 0.2}}, "kept_back_bonds": {"to": "Si, Ti", "length_Å": [2.585, 2.682], "ICOHP_eV": [-2.51, -2.38], "ICOBI": [0.432, 0.408]}}, {"atoms": "2 Si, bonded to 2 O of the added atoms", "rise_Å": -0.12, "Bader_charge_e": [-0.48, 1.25], "change_of_Löwdin_charge_e": 0.98, "back_bonds_an_atom": {"before": 5.0, "kept": 3.0, "broken": 2.0, "new": {"Si": 1.0}}, "kept_back_bonds": {"to": "Si, Ti", "length_Å": [2.614, 2.659], "ICOHP_eV": [-2.38, -2.06], "ICOBI": [0.456, 0.325]}}, {"atoms": "2 Si, bonded to 4 O of the added atoms", "rise_Å": 0.85, "Bader_charge_e": [-0.67, 3.31], "change_of_Löwdin_charge_e": 1.95, "back_bonds_an_atom": {"before": 6.0, "kept": 0.5, "broken": 5.5}, "kept_back_bonds": {"to": "Ti", "length_Å": [2.759, 2.72], "ICOHP_eV": [-1.28, -0.36], "ICOBI": [0.231, 0.041]}}, {"atoms": "2 lifted Si, bonded to 4 O of the added atoms", "rise_Å": 1.66, "Bader_charge_e": [-0.53, 3.33], "change_of_Löwdin_charge_e": 2.03, "back_bonds_an_atom": {"before": 4.5, "kept": 0.0, "broken": 4.5, "new": {"Ti": 0.5}}}, {"atoms": "4 Ti, bonded to 1 O of the added atoms", "rise_Å": 0.08, "Bader_charge_e": [1.28, 1.37], "change_of_Löwdin_charge_e": 0.16, "back_bonds_an_atom": {"before": 9.0, "kept": 7.0, "broken": 2.0, "new": {"Ti": 0.8, "Si": 0.8}}, "kept_back_bonds": {"to": "Si, Ti", "length_Å": [2.715, 2.762], "ICOHP_eV": [-1.54, -1.49], "ICOBI": [0.303, 0.3]}}, {"atoms": "2 Ti, bonded to 2 O of the added atoms", "rise_Å": -0.17, "Bader_charge_e": [1.28, 1.41], "change_of_Löwdin_charge_e": 0.12, "back_bonds_an_atom": {"before": 6.0, "kept": 4.5, "broken": 1.5, "new": {"Ti": 1.0, "Si": 0.5}}, "kept_back_bonds": {"to": "Si", "length_Å": [2.622, 2.612], "ICOHP_eV": [-1.9, -2.04], "ICOBI": [0.413, 0.44]}}, {"atoms": "1 lifted Ti, bonded to 2 O of the added atoms", "rise_Å": 1.65, "Bader_charge_e": [1.23, 1.73], "change_of_Löwdin_charge_e": 0.46, "size_of_the_Hirshfeld_moment_μB": [0, 0.09], "back_bonds_an_atom": {"before": 6.0, "kept": 3.0, "broken": 3.0, "new": {"Ti": 1.0}}, "kept_back_bonds": {"to": "Si", "length_Å": [2.607, 2.609], "ICOHP_eV": [-2.04, -2.18], "ICOBI": [0.414, 0.516]}}, {"atoms": "2 Ti, bonded to 3 O of the added atoms", "rise_Å": 0.02, "Bader_charge_e": [1.2, 1.52], "change_of_Löwdin_charge_e": 0.32, "size_of_the_Hirshfeld_moment_μB": [0, 0.17], "back_bonds_an_atom": {"before": 7.5, "kept": 3.5, "broken": 4.0, "new": {"Ti": 0.5, "Si": 0.5}}, "kept_back_bonds": {"to": "Si, Ti", "length_Å": [2.638, 2.671], "ICOHP_eV": [-1.82, -1.83], "ICOBI": [0.413, 0.398]}}, {"atoms": "2 lifted Ti, bonded to 4 O of the added atoms", "rise_Å": 1.81, "Bader_charge_e": [1.24, 2.01], "change_of_Löwdin_charge_e": 0.66, "back_bonds_an_atom": {"before": 7.0, "kept": 1.5, "broken": 5.5, "new": {"Ti": 1.0, "Si": 0.5}}, "kept_back_bonds": {"to": "Si", "length_Å": [2.641, 2.707], "ICOHP_eV": [-1.8, -1.61], "ICOBI": [0.364, 0.397]}}], "broken_back_bonds_in_the_cell": 47, "the_cell's_net_and_summed_absolute_moments_μB": {"after": [0.73, 0.9]}}, "levels_eV": {"work_function_before_and_after": {"r²SCAN+rVV10": [4.5, 4.5], "RPBE": [4.3, 4.3], "rev-vdW-DF2": [4.58, 4.67]}, "its_change": {"r²SCAN+rVV10": -0.01, "RPBE": 0.0, "rev-vdW-DF2": 0.08}}, "other_structures": {"others_that_r²SCAN+rVV10_relaxed_to_within_0.01_to_0.2_eV_a_cell": 3, "some_with_other_sites_or_bonds (which needn't be the next lowest)": [{"r²SCAN+rVV10_energy_above_this_one_eV_a_cell": 0.01, "added_atoms": "4 O bonded to 1 Si and 2 Ti; 4 O bonded to 2 Si; 3 O bonded to 1 Si and 1 Ti; 2 O bonded to 1 Si and 2 Ti, with at least one of those over 0.6 Å above it; 2 O bonded to 2 Si, with at least one of those over 0.6 Å above it; 1 O bonded to 1 Si and 3 Ti; 1 O bonded to 2 Si and 1 Ti; 1 O bonded to 2 Si and 1 Ti, with at least one of those over 0.6 Å above it. Broken bonds of the surface's own: 42. New ones: 18."}, {"r²SCAN+rVV10_energy_above_this_one_eV_a_cell": 0.37, "added_atoms": "8 O bonded to 1 Si and 1 Ti; 4 O bonded to 1 Si and 2 Ti, with at least one of those over 0.6 Å above it; 3 O bonded to 2 Si; 2 O bonded to 2 Si, with at least one of those over 0.6 Å above it; 1 O bonded to 2 Ti. Broken bonds of the surface's own: 41. New ones: 13."}]}, "structure": {"about": "Relaxed in r²SCAN+rVV10, in Cartesian Å, and without its 48 deepest atoms.", "cell": [[12.547, 0.0, 0.0], [-1.763, 12.492, 0.0], [0.0, 0.0, 26.0]], "added": ["O 0.63 6.11 11.72", "O 1.16 8.79 11.34", "O 11.05 4.19 11.16", "O 3.09 7.02 10.97", "O -0.04 11.58 10.87", "O 8.02 5.16 10.62", "O 5.51 6.18 10.46", "O 12.26 0.54 9.47", "O 1.11 4.02 9.45", "O 0.99 6.89 9.42", "O 2.06 1.32 9.34", "O -0.66 8.87 9.26", "O 3.52 5.04 9.25", "O 7.37 7.46 9.25", "O 4.56 10.00 9.22", "O 4.21 7.49 8.52", "O -0.30 11.22 8.47", "O 6.60 5.02 8.40"], "others": ["Si 1.49 7.25 10.97", "Ti -0.19 5.12 10.37", "Ti 0.63 10.00 10.09", "Ti 9.58 4.27 10.08", "Si 4.06 6.50 9.80", "Si 6.95 5.92 9.72", "Si -0.52 12.41 9.58", "Si 2.92 10.23 8.77", "Si 10.46 6.18 8.69", "Ti 5.59 11.60 8.61", "Si 7.89 10.55 8.60", "Si 9.21 2.06 8.60", "Si 8.83 8.02 8.43", "Si 4.97 0.07 8.43", "Si 3.42 1.80 8.39", "Ti 5.87 8.71 8.36", "Si 10.93 0.15 8.34", "Ti 0.38 2.32 8.34", "Si -0.08 7.61 8.30", "Ti 10.40 10.04 8.30", "Si 6.72 1.79 8.27", "Si 2.24 4.44 8.27", "Ti 4.99 3.86 8.24", "Si 10.98 3.93 7.89", "Ti 3.70 7.77 6.45", "Si 1.78 5.84 6.39", "Si 2.71 10.42 6.38", "Si 7.19 11.98 6.38", "Ti 7.03 4.78 6.38", "Ti -0.03 10.97 6.37", "Si 1.02 8.32 6.35", "Si 8.89 6.75 6.34", "Si 3.55 0.43 6.33", "Ti 10.74 1.63 6.30", "Si 5.37 10.02 6.30", "Si 8.17 1.94 6.29", "Ti 11.63 6.24 6.29", "Ti 2.73 3.05 6.28", "Si 9.84 11.49 6.28", "Ti 8.13 9.37 6.26", "Si 0.92 1.02 6.25", "Si 10.81 8.82 6.22", "Si 0.13 3.65 6.22", "Si 5.43 2.59 6.21", "Ti 6.32 0.03 6.21", "Si 6.37 7.37 6.19", "Si 4.33 5.19 6.18", "Si 9.61 4.39 6.12"]}, "notes_on_the_results": {"doubts": ["It's magnetic in r²SCAN+rVV10 (0.9 μB over all atoms) but hardly or not at all in RPBE, so that may be r²SCAN's known excess of magnetism."]}, "run_times": ["r²SCAN+rVV10 relaxation of the starting surface in our DFT code, with other functionals' single points, 2 runs (96 atoms): 1,681 to 2,673 s each on 16 vCPUs (AMD EPYC, Intel Xeon).", "r²SCAN+rVV10 relaxations of a gas in our DFT code, with other functionals' single points, 7 runs (1 to 3 atoms): 29 to 800 s each on 8 vCPUs (AMD EPYC).", "r²SCAN+rVV10 relaxations with the treatment undone, in our DFT code (96 atoms): 203 s on 32 vCPUs (AMD EPYC).", "r²SCAN+rVV10 relaxations of the surfaces that products leave behind, in our DFT code, with other functionals' single points, 2 runs (95 to 112 atoms): 4,772 to 11,067 s each on 32 vCPUs (Intel Xeon).", "basin hopping on the learned potentials PET-MAD-XS and PET-MAD-S (1.6), 6 runs (114 atoms): 2,134 to 3,559 s each on 16 vCPUs (AMD EPYC, Intel Xeon).", "random changes to structures, with no calculation: 10 s on 4 vCPUs (AMD EPYC).", "relaxations with a learned potential, and not DFT, 3 runs (114 atoms): 2 to 28 s each on one shared H100.", "r²SCAN+rVV10 relaxations of a coverage's candidates in our DFT code, with other functionals' single points, 4 runs (114 atoms): 1,764 to 5,897 s each on 32 vCPUs (AMD EPYC, Intel Xeon)."]}